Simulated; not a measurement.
{"formula": "Ca2YBiO6", "space_group": "R3", "property": "electronic permittivity and Born charges", "method": {"name": "HSE06 perturbation theory, with the ions held, on the structure from r²SCAN", "program": "dft", "known_error": "In our tests of HSE06 on 19 crystals without moments, the electronic permittivity was typically 2% from the measured one, and at worst 35% too low."}, "notes": ["The indices and the reflectance, at normal incidence, hold well below the gap and above the vibrations, and the polarisability is by Clausius and Mossotti's relation. A single permittivity is a mean over directions, and the single index and the reflectance follow from the mean electronic permittivity. The principal indices are listed lowest first, and the birefringence is their spread.", "Tensors have x along a and y in the plane of a and b, and a Born tensor is that of the atom at its site's listed position, with a row for each direction of the field. An element's sites are numbered in the structure's order.", "The structure's stability wasn't tested in HSE06.", "The values leave out spin–orbit coupling.", "The remaining notes are on the crystal's structure and ground state.", "The gap in r²SCAN is typically 20 to 30% too narrow, by our tests."], "structure": {"cell": {"a": 5.77, "c": 14.835}, "sites": [["Ca", "3a", 0, 0, 0], ["Ca", "3a", 0, 0, 0.4981], ["Y", "3a", 0, 0, 0.2212], ["Bi", "3a", 0, 0, 0.7152], ["O", "9b", 0.0594, 0.3415, 0.7849], ["O", "9b", 0.0678, 0.7001, 0.2893]], "relaxed_in": "r²SCAN", "starting_structure": "a calculated one from the Alexandria database"}, "values": {"electronic_permittivity": 3.87, "refractive_index": 1.97, "principal_refractive_indices": [1.949, 1.976, 1.976], "birefringence": 0.027, "reflectance_below_the_gap": 0.106, "electronic_polarisability_Å3_per_formula_unit": 16.6, "electronic_permittivity_tensor": [[3.9, 0, 0], [0, 3.9, 0], [0, 0, 3.8]], "born_charges_e": [{"site": "Ca1", "mean": 2.34, "tensor": [[2.53, -0.03, 0], [0.03, 2.53, 0], [0, 0, 1.97]]}, {"site": "Ca2", "mean": 2.38, "tensor": [[2.35, 0.2, 0], [-0.2, 2.35, 0], [0, 0, 2.44]]}, {"site": "Y", "mean": 4.19, "tensor": [[4.2, -0.67, 0], [0.67, 4.2, 0], [0, 0, 4.15]]}, {"site": "Bi", "mean": 4.72, "tensor": [[4.71, 0.36, 0], [-0.36, 4.71, 0], [0, 0, 4.73]]}, {"site": "O1", "mean": -2.26, "tensor": [[-1.94, 0.04, 0.21], [0.01, -2.63, -0.68], [0.22, -0.69, -2.2]]}, {"site": "O2", "mean": -2.29, "tensor": [[-2.59, 0.33, -0.53], [0.28, -2.04, 0.43], [-0.57, 0.54, -2.23]]}]}, "ground_state": {"method": "r²SCAN", "program": "dft", "energy_above_hull_meV_per_atom": 0, "magnetic_order": "none"}, "run_times": {"this_property": ["HSE06 single point (10 atoms, 3×3×3 k-mesh): 10 s on 16 vCPUs (AMD EPYC).", "HSE06 DFPT permittivity and Born charges with their ground state (10 atoms, 3×3×3 k-mesh, further k-points of its own for the field's response): 38 s on 16 vCPUs (AMD EPYC).", "Together these used 13 vCPU-minutes."]}}